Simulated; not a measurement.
{"formula": "Ba5Sb3", "space_group": "P6_3/mcm", "property": "surface energy and band edges", "of": {"face": "(0 0 0 1)", "termination": "half a plane of Ba, with Ba3Sb3 at 1.94 Å beneath it as cut"}, "method": {"name": "r²SCAN+rVV10 on a slab, with HSE06 for the band edges that are marked so", "program": "dft", "known_error": "Magnets with a gap are untested, and on ten faces of other crystals ionisation energies were on average 0.8 eV too low in r²SCAN and 0.4 eV off in HSE06, and up to 1.7 and 1.1 too low."}, "notes": ["The slab was started in the crystal's magnetic order, and no other was tried at the face.", "The band edges given are the crystal's own.", "The surface stress is rough: in our test on one face of a metal, it went from 0.8 to 1.9 N/m with the mesh and the thickness.", "The cut leaves half of one plane on each side, and a face that ends in a whole plane can have very different values.", "The cut breaks 9.1 Ba–Ba (3.88 to 4.27 Å) and 6.9 Ba–Sb (3.66 Å) bonds per nm², besides 6.9 Ba–Sb (4.10 Å) contacts, for the two new faces together.", "The slab's atoms weren't shaken in DFT, so any distortion that orders the orbitals at the face may have been missed. In our tests with a U on six faces whose ions have a choice of orbitals, shaking lowered two surface energies, by 12 and 23%.", "The slab is bare and stoichiometric. A learned potential (PET-OMat) chose its cut and starting positions, from which r²SCAN+rVV10 relaxed it, with its middle held. A reconstruction may have been missed.", "The values leave out spin–orbit coupling.", "The remaining notes are on the crystal's structure and ground state.", "r²SCAN+rVV10 can choose the wrong magnetic order, or give one to a crystal that really has none."], "caution": "Some of these results are doubtful; see the notes after them.", "values": {"surface_energy_J_per_m2": 0.51, "ionisation_energy_eV": 2.05, "electron_affinity_eV": 1.81, "ionisation_energy_hse06_eV": 2.0, "electron_affinity_hse06_eV": 1.67, "work_function_eV": 1.56, "gap_at_face_eV": 0.0, "tensile_surface_stress_averaged_over_directions_N_per_m": 0.0, "outer_atoms_move_out_from_slab_middle_A": {"Ba": -0.1}}, "structure": {"cell": {"a": 10.052, "c": 7.751}, "sites": [["Ba", "4d", "1/3", "2/3", 0], ["Ba", "6g", 0.2559, 0, 0.25], ["Sb", "6g", 0.6096, 0, 0.25]], "relaxed_in": "r²SCAN+rVV10", "starting_structure": "a calculated one from the Materials Project", "slab": {"atoms": 48, "thickness_A": 23.3, "surface_cell": {"a": 10.05, "b": 10.05, "gamma": 120.0}}}, "ground_state": {"method": "r²SCAN+rVV10", "program": "dft", "energy_above_hull_meV_per_atom": 0, "magnetic_order": "ferromagnetic", "kind_of_order_is_decided_in_this_method": false}, "notes_on_the_results": {"notes": ["The slab has no gap. That may be because its faces have states of their own, but also because its d or f electrons have filled other orbitals than in the crystal, so all its values are doubtful.", "In the slab's middle the Fermi level lies 0.3 eV above the crystal's gap. In a thick crystal, charge would pass between the face and the inside and bend the bands, so the ionisation energy and the affinity may be too high by about as much.", "HSE06 was run on a mesh that is coarse for a slab with no gap, so its band edges are less sure.", "Another cut of this face, which the learned potential puts about as low or lower, wasn't calculated to the end or failed a check.", "The remaining notes are on the crystal's structure and ground state.", "The magnetic order is undecided, since a rougher run with opposed spins, which are slight within the atomic spheres, ended near or below parallel spins and wasn't followed up.", "In r²SCAN+rVV10, a gap as narrow as this crystal's is often half the real one, or less."]}, "run_times": {"this_property": ["The learned potential PET-OMat, first guess at the structure, which DFT may not use (16 atoms): 10 s on 4 vCPUs (Intel Xeon).", "The learned potential PET-OMat, screening and relaxations of candidate slabs, 3 runs (at most 96 atoms): from 57 s (1 face) to 5.2 min (12 faces) on 16 vCPUs (AMD EPYC), summing to 7.3 min.", "r²SCAN+rVV10 single point, 22 runs (spin-polarised): from 14 s (16 atoms, 45 k-points) to 6.0 min (48 atoms, 30 k-points, cell with vacuum) on 16 vCPUs (AMD EPYC), summing to 47 min.", "r²SCAN+rVV10 single point (96 atoms, 24 k-points, spin-polarised, cell with vacuum): 20 min on 32 vCPUs (Intel Xeon).", "r²SCAN+rVV10 relaxation in a fixed cell, 10 runs (spin-polarised, cell with vacuum): from 45 s (32 atoms, 16 k-points, 2 steps) to 7.5 min (64 atoms, 6 k-points, 8 steps) on 16 vCPUs (AMD EPYC), summing to 23 min.", "HSE06 single point with band energies, 2 runs (16 atoms, 12 k-points, spin-polarised): 36 s (bands at 2 k-points) and 60 s (bands at 3 k-points) on 16 vCPUs (AMD EPYC).", "r²SCAN+rVV10 single point with band energies (16 atoms, 12 k-points, bands at 1 k-point, spin-polarised): 20 s on 4 vCPUs (AMD EPYC).", "r²SCAN+rVV10 single point with band energies (16 atoms, 36 k-points, bands at 1 k-point, spin-polarised): 13 s on 16 vCPUs (AMD EPYC).", "HSE06 single point, 2 runs (32 atoms, 4 k-points, spin-polarised, cell with vacuum): 28 to 29 min each on 32 vCPUs (AMD EPYC).", "HSE06 single point, unfinished (32 atoms, 6 k-points, spin-polarised, cell with vacuum): 5.0 h on 16 vCPUs (AMD EPYC).", "Together these used 142 vCPU-hours.", "These runs were for 5 cuts of its faces together."]}}